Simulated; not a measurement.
{"what": "Modifying a surface, as before an etch: added F, on bare Ru(0001)", "coverage": "1 F atom in the cell, which is 1.3 per nm², or 1/12 for each (1×1) cell of the unreconstructed face", "series": "The coverage changes, through 1, 3, 4, 6, 9, 12 and 18 in the cell.", "method": "Plane-wave PAW DFT in our DFT code, with a smooth cutoff centred on 570 eV, a shifted 4×4 mesh, a dipole correction, and Gaussian smearing of 0.2 eV, extrapolated to zero. Slabs and gases were relaxed in r²SCAN+rVV10. RPBE and rev-vdW-DF2 are single points on the r²SCAN+rVV10 structures and lattice, and of those only rev-vdW-DF2 has dispersion. The cell keeps the untreated lattice, so a modified layer can be strained. Energies have no zero-point, thermal or spin–orbit terms, and none is a barrier. Each slab's energy had a search for lower electronic states, spin-polarised ones included. Each gas is the lowest of a few shapes, in each functional's own lowest spin, which needn't be the measured ground state.", "starting_surface": "Ru₆₀, over 75.6 Å². The slab was cut from the bulk crystal, with 5 atomic layers. The lowest 2 are held at the bulk's places.", "search": "Basin hopping with short anneals, on the learned potentials PET-MAD-XS and PET-MAD-S (1.6), which have no spin, tried 7,084 structures, with the added atoms on the surface, in its bonds and beneath it. The lowest structures with other added elements were also tried here, first on a learned potential. The surface's own atoms could move, but none was added or lost. A structure didn't count if a molecule had come off, if two like added atoms had bonded, if one lay among the held atoms, or if it stood over 6 Å above the starting top. DFT calculated 3 of them and relaxed 2, with PET-MAD-S choosing the optimiser's steps. DFT ranked them without spin, apart from the few that had a search for lower states. The lowest in this cell needn't be the real surface's form, nor one that it can reach.", "known_errors": "This kind's check against measurements passed for structures, and missed for energies and levels. In r²SCAN+rVV10, 25 bond lengths of adatoms on metals, Si and Ge were off by a mean 1.3% (0.03 Å), and the commonest site was right in all 30 layers, though for I on Ni(100) the lowest structure was a rebuilt one, and not the measured overlayer. It overbound H, O, Cl and I on metals by a mean 12% of the bond to the free atom (0.41 eV in 14 cases, against a mark of 8%), and by 28% in the four with a halogen. On those 14, rev-vdW-DF2 erred by 12% and RPBE by 5%. They take the lowest calculated coverage, which can be below the measured one. In r²SCAN+rVV10, eight changes of a work function, ionisation energy or electron affinity were off by a mean 38% (0.51 eV, against a mark of 25%), and 11 of 12 measured signs were right. The largest error was 87% (2.6 eV), for O on diamond, where the search found a rebuilt layer that the real surface needn't have. Against nine measured enthalpies of reactions among main-group gases, the bare electronic energies were off by a mean 2% (0.16 eV) in r²SCAN+rVV10, 8% in RPBE, 5% in rev-vdW-DF2 and 2% in HSE06. Against four of tungsten's fluorides, which also lack spin–orbit coupling, r²SCAN+rVV10 overbound by a mean 7% (0.9 eV). Removal energies haven't been checked against measurements, and aren't etch rates. They can jump by several eV between coverages, with how well the hole heals. Of about 1,600 whose remaining atoms another calculation also reached, a fifth were over 10% lower with the rest in its lowest known form. RPBE's removal energies can be far below the others'. In one test each on Si, TiN and HfO₂, relaxing the slabs in RPBE at its own volume raised them by 1, 5 and 19% (up to 0.65 eV), which closed under a fifth of that difference. A second search, twice as hard and from another seed, ended over 0.05 eV a cell above or below the first in 3 of 78 plain overlayers, and in 33 of 76 rebuilt layers. Those 33 differed by a median 3% of the mean reaction energy (0.04 eV), and four by over 10%. On the same structures and one k-point, VASP differed from our DFT code by a mean 0.7% in both 173 reaction energies (0.01 eV) and 100 removal energies (0.03 eV). We relaxed two coverages of N on this face again in r²SCAN+rVV10, on a slab with two more free layers. That raised their mean energies from N₂ by 7 and 18% (0.10 and 0.03 eV), and moved their changes of the work function by under 10%.", "lowest_structure_in_r²SCAN+rVV10": "The added atoms lie on the surface, and break none of its back bonds.", "reaction_energies_eV (negative is downhill)": [{"reaction": "1/2 F₂(g) → F(surface)", "mean_from_the_starting_surface": {"r²SCAN+rVV10": -3.35, "RPBE": -2.74, "rev-vdW-DF2": -3.1}, "methods_on_its_sign": "they agree"}, {"reaction": "F(g) → F(surface)", "mean_from_the_starting_surface": {"r²SCAN+rVV10": -4.22, "RPBE": -3.72, "rev-vdW-DF2": -4.28}, "methods_on_its_sign": "they agree"}, {"reaction": "HF(g) → F(surface) + 1/2 H₂(g)", "mean_from_the_starting_surface": {"r²SCAN+rVV10": -0.54, "RPBE": -0.04, "rev-vdW-DF2": -0.39}, "methods_on_its_sign": "they agree"}], "taking_off_an_atom": {"about": "The energy to take one atom of the surface into the gas, alone or with ligands from within 5 Å. PET-MAD-S ranked up to 12 unlike atoms that have enough within that reach, mostly with only their own and the nearest others, and DFT relaxed what the easiest of those left behind. That had no further search, so each value is an upper bound on its reaction's energy in this cell. A lone atom was taken from a modified site. Bonds and moves are net changes, since a like atom can drop into the hole. Only these products were tried.", "from_this_surface": [{"leaves_as": "Ru(g)", "its_unpaired_electrons_in_r²SCAN+rVV10": 4, "energy_eV": {"r²SCAN+rVV10": 8.1, "RPBE": 7.11, "rev-vdW-DF2": 8.48}, "methods_on_the_sign": "they agree", "bonds_cut": {"Ru–Ru": 9, "Ru–F": 1}, "atoms_tried": 1, "largest_move_of_the_rest_Å": 0.2, "with_the_rest_in_its_lowest_known_form": {"about": "Another calculation reached a lower structure of the remaining atoms, by taking RuF₅ off the surface with added F (6 in the cell). Getting there from this one may take several hops, which weren't calculated.", "energy_eV": {"r²SCAN+rVV10": 7.98, "RPBE": 7.04, "rev-vdW-DF2": 8.39}}}], "from_the_starting_surface": [{"leaves_as": "Ru(g)", "its_unpaired_electrons_in_r²SCAN+rVV10": 4, "energy_eV": {"r²SCAN+rVV10": 8.33, "RPBE": 7.4, "rev-vdW-DF2": 8.71}, "methods_on_the_sign": "they agree", "bonds_cut": {"Ru–Ru": 9}, "atoms_tried": 1, "largest_move_of_the_rest_Å": 0.05}]}, "the_modified_layer": {"about": "All in r²SCAN+rVV10, as means over each group. For the surface's own atoms, two numbers are the values before and after the modification. Bonds are judged by distance. A back bond joins two of the starting surface's atoms, other than H and terminal groups, and counts as broken once it's 25% longer or another atom has gone into it. ICOHP (more negative for a stronger covalent bond, and not a bond energy) and the bond order ICOBI come from our DFT code's own, still provisional projection, and compare only between bonds of the same elements. Bader's charges are left out where their basins are in doubt. Löwdin's depend on the projection, and show only trends.", "added_atoms": [{"atoms": "1 F, bonded to 3 Ru, in an fcc hollow", "height_over_those_Å": 1.63, "Bader_charge_e": -0.67, "Löwdin_charge_e": -0.54, "F–Ru": {"length_Å": 2.248, "ICOHP_eV": -1.36, "ICOBI": 0.16}}], "lowest_and_highest_added_atom_over_the_starting_top_Å": [1.63, 1.63], "mean_distance_to_the_nearest_like_added_atom_Å": {"F": 9.34}, "the_surface's_atoms": [{"atoms": "3 Ru, bonded to 1 F of the added atoms", "rise_Å": 0.0, "Bader_charge_e": [-0.06, 0.13], "change_of_Löwdin_charge_e": 0.14, "back_bonds_an_atom": {"before": 9.0, "kept": 9.0}, "kept_back_bonds": {"to": "Ru", "length_Å": [2.656, 2.665], "ICOHP_eV": [-1.57, -1.49], "ICOBI": [0.358, 0.339]}}], "broken_back_bonds_in_the_cell": 0}, "levels_eV": {"work_function_before_and_after": {"r²SCAN+rVV10": [5.08, 5.26], "RPBE": [4.8, 4.97], "rev-vdW-DF2": [5.23, 5.41]}, "its_change": {"r²SCAN+rVV10": 0.18, "RPBE": 0.17, "rev-vdW-DF2": 0.17}}, "other_structures": {"others_that_r²SCAN+rVV10_relaxed_to_within_0.01_to_0.2_eV_a_cell": 1, "some_with_other_sites_or_bonds (which needn't be the next lowest)": [{"r²SCAN+rVV10_energy_above_this_one_eV_a_cell": 0.08, "added_atoms": "1 F bonded to 3 Ru, in an hcp hollow. Broken bonds of the surface's own: 0."}]}, "structure": {"about": "Relaxed in r²SCAN+rVV10, in Cartesian Å, and without its 36 deepest atoms.", "cell": [[9.343, 0.0, 0.0], [-4.671, 8.091, 0.0], [0.0, 0.0, 28.0]], "added": ["F 2.34 1.35 12.08"], "others": ["Ru 3.11 2.69 10.45", "Ru 3.11 0.01 10.45", "Ru 0.79 1.35 10.45", "Ru -1.56 5.38 10.45", "Ru 3.11 8.08 10.45", "Ru 3.11 5.41 10.45", "Ru 5.46 4.05 10.45", "Ru 0.79 6.74 10.45", "Ru -1.56 2.71 10.45", "Ru 5.48 1.35 10.44", "Ru 0.76 4.07 10.44", "Ru 5.43 6.72 10.44", "Ru -0.78 6.74 8.41", "Ru 8.56 1.35 8.41", "Ru 3.89 4.05 8.41", "Ru 6.23 2.70 8.40", "Ru 1.56 5.40 8.40", "Ru 6.23 0.00 8.40", "Ru -0.78 4.05 8.40", "Ru 3.89 6.74 8.40", "Ru 6.23 5.39 8.40", "Ru 1.55 2.70 8.39", "Ru 3.90 1.35 8.39", "Ru -3.12 8.09 8.39"]}, "run_times": ["r²SCAN+rVV10 relaxation of the starting surface in our DFT code, with other functionals' single points (60 atoms): 1,466 s on 16 vCPUs (AMD EPYC).", "r²SCAN+rVV10 relaxations of a gas in our DFT code, with other functionals' single points, 5 runs (1 to 2 atoms): 29 to 1,851 s each on 8 vCPUs (AMD EPYC).", "relaxations with the treatment undone, on the learned potential PET-MAD-S (1.6): 15 s on 32 vCPUs (Intel Xeon).", "r²SCAN+rVV10 relaxations of the surfaces that products leave behind, in our DFT code, with other functionals' single points, 2 runs (59 to 60 atoms): 719 to 2,851 s each on 32 vCPUs (AMD EPYC, Intel Xeon).", "basin hopping on the learned potentials PET-MAD-XS and PET-MAD-S (1.6), 2 runs (61 atoms): 583 to 700 s each on 16 vCPUs (AMD EPYC, Intel Xeon).", "r²SCAN+rVV10 relaxations of a coverage's candidates in our DFT code, with other functionals' single points (61 atoms): 4,755 s on 32 vCPUs (Intel Xeon).", "relaxations with a learned potential, and not DFT (61 atoms): 1 s on one shared H100."]}